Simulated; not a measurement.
{"material": "amorphous Si₃₂Ge₂₉Se₃₉", "family": "selector and phase-change alloys", "design": {"base": "Se", "second": "Ge", "second_percent": 29, "third": "Si", "third_percent": 32, "fourth": null, "fourth_percent": 0}, "nominal_atomic_percent": {"Ge": 29.0, "Se": 39.0, "Si": 32.0}, "method": "A learned potential (a NEP) cooled 6 melts of about 100 atoms (starting temperature 1200 K) at 0.7 K/ps, under 0.3 GPa, and another, PET-MAD, annealed them. r²SCAN+rVV10 then relaxed each glass's atoms and volume at 0 K. The melts were cooled under a load, which was chosen to bring six trial glasses near their measured densities. So fast a quench leaves more disorder than a real glass has, and the composition may really crystallise or unmix. VASP then calculated the cells in r²SCAN+rVV10 at one k-point, without spin. A cell counts as relaxed if no force is over 0.15 eV/Å. A learned potential proposes how the ions follow a strain or a field, and directions in which it slides are pinned. That can leave one cell's modulus a fifth too high. The moduli are Voigt's averages, an upper bound. Neighbours are counted within 0.4 Å of the sum of their covalent radii but not across four-membered rings, and their means are over the atoms. The mean bond length averages each kind of bond's median. The formation energy is from the elements' crystals and molecules, whose runs had their own cutoff and k-meshes, with no correction. The electrons' responses are plain r²SCAN's. The spectrum is of independent electrons on a finer mesh, with the empty bands raised by HSE06's shift. Tauc's line is fitted where α is 100,000 to 400,000 per cm. The index is at 1550 nm, from that spectrum alone. The index leaves out the defects' absorption, below the Tauc gap or under 0.25 eV in r²SCAN. A nearly gapless cell's index can be a fifth from the others'.", "check_against_measurements": {"summary": "Against measurements on chalcogenide films and glasses, this method's mean error, and its root-mean-square error in a change, were: density 3% low and 4% (32 cases, and 1 with no value); Young's modulus 14% low and 20% (32 cases); index 7% high and 11% (18 cases); dielectric constant κ 4% high and 24% (8 cases, and 2 with no value); Tauc gap 22% low and 29% (27 cases). Over amorphous materials of all sorts, they were 1% high and 2% for 50 bond lengths, and 1% high and 13% for 53 coordination numbers. Between like materials the Tauc gap did no better than predicting no change. There were too few cases to judge dielectric constant κ. No formation energy or thermal conductivity was compared.", "properties": {"density": {"bar": "met", "least_change_taken_as_resolved": "10%"}, "Young's modulus": {"bar": "missed, with an error in a change of 20%, against a bar of 13% and 44% for predicting no change", "least_change_taken_as_resolved": "22%"}, "refractive index": {"bar": "missed, with an error in a change of 11%, against a bar of 3.5% and 22% for predicting no change", "least_change_taken_as_resolved": "13%"}, "mean bond length": {"bar": "missed, with an error in a change of 2.7% among films, against a bar of 2% and 22% for predicting no change", "least_change_taken_as_resolved": "4%"}, "mean coordination number": {"bar": "missed, with an error in a change of 13% (15% among films), against a bar of 10% and 69% for predicting no change", "least_change_taken_as_resolved": "17%"}}, "failed": {"Tauc gap, between like materials": "an error in a change of 29%, against a bar of 9% and 24% for predicting no change"}}, "remarks": ["Tauc's line is fitted to the cells' mean r²SCAN spectrum of independent electrons, raised by that much, where α is 100,000 to 400,000 cm⁻¹."], "caution": "Some of these results are doubtful; see the notes after them.", "density_g_per_cm3": {"mean": 4.036, "standard_error": 0.012, "cells": 6}, "youngs_modulus_gpa": {"mean": 49.724, "standard_error": 1.459, "cells": 6}, "refractive_index": {"mean": 3.229, "standard_error": 0.033, "cells": 4}, "static_dielectric_constant": {"mean": 12.81, "standard_error": 0.551, "cells": 3}, "tauc_gap_ev": {"mean": 1.12, "standard_error": 0.059, "cells": 4}, "mean_coordination": {"mean": 3.213, "standard_error": 0.007, "cells": 6}, "mean_bond_length_angstrom": {"mean": 2.392, "standard_error": 0.002, "cells": 6}, "formation_energy_ev_per_atom": {"mean": -0.105, "standard_error": 0.007, "cells": 6}, "reuss_lower_bound_on_youngs_modulus_gpa": 48.304, "neighbours": {"Ge": {"Ge": {"number": 1.609, "median_distance_angstrom": 2.497}, "Se": {"number": 1.069, "median_distance_angstrom": 2.451}, "Si": {"number": 1.126, "median_distance_angstrom": 2.424}}, "Se": {"Ge": {"number": 0.795, "median_distance_angstrom": 2.451}, "Si": {"number": 1.342, "median_distance_angstrom": 2.303}}, "Si": {"Ge": {"number": 1.021, "median_distance_angstrom": 2.424}, "Se": {"number": 1.635, "median_distance_angstrom": 2.303}, "Si": {"number": 1.333, "median_distance_angstrom": 2.358}}}, "spectrum": {"note": "Near and below the gap it includes the defect states that so fast a quench leaves.", "photon_energy_ev": [0.1, 0.6, 1.1, 1.6, 2.1, 2.6, 3.1, 3.6, 4.1], "epsilon_2": [0.0, 2.526, 1.679, 2.469, 4.385, 6.228, 8.247, 10.087, 11.5]}, "notes_on_the_results": {"remarks": ["Cell 2 gave no response to a field. Its ε∞ was very uneven or far too large, as a level in the gap can make it, and is left out.", "Cell 4's response to a field is kept, but is doubtful. Its gap in r²SCAN is under 0.25 eV on the spectrum's finer mesh, and defect levels often inflate such a cell's ε∞, which here is 10.6.", "Where a cell's gap on that mesh is over 0.25 eV, ε∞ is 9.1, 9.5.", "HSE06's highest filled and lowest empty levels at Γ, which may be a defect's, lie 1.12, 0.51, 0.94, 0.66 eV apart in the cells. It puts the six levels on each side of the gap 0.39 eV further apart, on average, than r²SCAN does.", "The cells' own indices are 3.141, 3.272, 3.215, 3.286, and those cells' mean density is 4.029 g/cm³."]}, "run_times": ["melt and quench on a learned NEP in LAMMPS, and an anneal on PET-MAD-S 1.6, 6 runs (100 atoms): 1,211 to 1,248 s each on 4 vCPUs (AMD EPYC).", "r²SCAN+rVV10 relaxation in VASP, 6 runs (100 atoms): 300 to 1,128 s each on 16 vCPUs (AMD EPYC, Intel Xeon).", "r²SCAN response to a field in VASP, 4 runs (100 atoms): 918 to 1,867 s each on 16 vCPUs (AMD EPYC, Intel Xeon).", "r²SCAN+rVV10 force constants in VASP, 4 runs (100 atoms): 436 to 519 s each on 16 vCPUs (AMD EPYC, Intel Xeon).", "r²SCAN+rVV10 elastic constants in VASP, 6 runs (100 atoms): 634 to 904 s each on 16 vCPUs (AMD EPYC, Intel Xeon).", "HSE06 levels in VASP, 4 runs (100 atoms): 158 to 271 s each on 16 vCPUs (AMD EPYC, Intel Xeon).", "r²SCAN optical spectrum in VASP, 4 runs (100 atoms): 531 to 734 s each on 16 vCPUs (AMD EPYC)."]}